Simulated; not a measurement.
{"formula": "Ni2Ru2Ir5", "space_group": "P-1", "property": "optical response and colour of a metal", "method": {"name": "r²SCAN", "program": "dft", "known_error": "In our tests on 21 metals, its reflectance near 633 nm missed the measured one by 4 percentage points in the median, but by 19 to 28 in copper, TiN and AuAl₂, and in an earlier test by 38 in VN."}, "notes": ["The spectrum is that of independent particles, without local fields or spin–orbit coupling. The free electrons' damping isn't calculated, but taken as 0.1 eV. The transitions between bands are smeared by 0.1 eV, and their lifetimes, which would smooth peaks and dips, are left out.", "A reflectance is a flat surface's at normal incidence, and the colour is that of its mirror reflection in daylight. They and ε are means over polarisations. The film is free-standing and has that mean ε, and the sunlight is AM1.5G. The sphere is far smaller than the wavelength, and a value for a range is a mean over photon energy.", "The lowest plasmon is taken as the first energy at which ε₁ rises through zero with an ε₂ under 2, or under 5 if that zero is sharp."], "values": {"unscreened_plasma_energy_of_free_electrons_eV": 4.72, "least_unscreened_plasma_energy_over_polarisations_eV": 4.41, "polarisation_of_plasmon_and_onset": "in the direction in which the crystal conducts best", "lowest_plasmon_eV": null, "interband_onset_eV": null, "reflectance_percent": {"450 nm": 74, "550 nm": 75, "633 nm": 78, "650 nm": 78}, "permittivity_at_633_nm": {"ε1": -29, "ε2": 38}, "interband_ε2": {"0.5 eV": 245, "0.75 eV": 152, "1 eV": 114, "1.25 eV": 82, "1.5 eV": 61, "2 eV": 36, "3 eV": 19, "5 eV": 6.3}, "plasmonic_quality_−ε1/ε2_at_633_nm": 0.78, "colour_CIELAB": {"L*": 90, "a*": 1, "b*": 2, "C*": 2}, "sunlight_absorbed_by_an_opaque_piece_percent": 21, "daylight_through_a_10_nm_film_percent": 9, "width_of_hyperbolic_range_eV": 0.0, "absorption_of_a_small_sphere_in_water_um2_per_um3": {"400 to 700 nm": 7.1, "700 to 1350 nm": 1.6}, "mean_interband_ε2_from_800_to_2500_nm": 120}, "structure": {"cell": {"a": 4.589, "b": 4.589, "c": 7.047, "alpha": 71.39, "beta": 71.72, "gamma": 60.13}, "sites": [["Ni", "2i", 0.2236, 0.5563, 0.3315], ["Ru", "2i", 0.3338, 0.3334, 0.0036], ["Ir", "1a", 0, 0, 0], ["Ir", "2i", 0.1065, 0.7761, 0.6689], ["Ir", "2i", 0.4395, 0.1155, 0.667]], "relaxed_in": "r²SCAN", "starting_structure": "a calculated one from the Alexandria database"}, "ground_state": {"method": "r²SCAN", "program": "dft", "energy_above_hull_meV_per_atom": 56, "magnetic_order": "none"}, "notes_on_the_results": {"notes": ["The free electrons' plasma energy is 4.72 eV (4.9 at 25° from a, 4.8 at 38° from b and 4.4 at 44° from c). The plasmon is given for light polarised in the direction in which the crystal conducts best. That polarisation's ε₁ first rises through zero at 9.08 eV, but with an ε₂ of 3.1 that is too damped to count as a plasmon. With such a loss a zero counts only if its width is under a fifth of its energy, and this one's width is 7.79 eV. That polarisation has no plasmon up to 24 eV.", "For light polarised in the direction in which the crystal conducts best, the ε₂ of the transitions between bands is already over 1 at 0.3 eV, the lowest energy that is looked at, so no onset is given.", "The absorption of a small sphere of it in water has no strong, clear peak between 0.5 and 5 eV, but rises to 56 μm² per μm³ by 5 eV. The sphere's plasmon needs ε₁ near −3.5 and a small ε₂."]}, "run_times": {"this_property": ["r²SCAN single point with independent-particle optics (9 atoms, 528 k-points, 264-point k-mesh for the optics, 161 bands, k·p interpolation between the k-points): 2.5 min on 16 vCPUs (Intel Xeon)."]}}